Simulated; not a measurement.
{"formula": "HfTi3Fe4", "space_group": "P4/mmm", "property": "Bader charges", "method": {"name": "r²SCAN, with Bader's analysis of the density", "program": "our DFT code", "known_error": "In our tests on over 100 crystals, our DFT code's and VASP's mean charges of an element differed by 0.01 e in the median, and by about 0.3 e at most, in perchlorates, where our DFT code's match a calculation with all the electrons."}, "notes": ["A Bader charge is not an oxidation state: in a salt it's usually smaller, and in an alloy it also counts how the atoms share the space.", "Our own script averages the atoms' charges, and gives any maximum of the density on a bond between two like atoms of a non-metal or metalloid to those atoms.", "Electrons between the atoms, as in an electride, count as an atom's unless the density has a maximum there.", "The values leave out spin–orbit coupling.", "The remaining notes are on the crystal's structure and ground state.", "r²SCAN puts the magnetic metals Cr, Fe and Co too low in energy beside many of their compounds, so one that has been made can seem unstable, most of all where that element is among its competing phases."], "structure": {"cell": {"a": 4.225, "c": 5.978}, "sites": [["Hf", "1a", 0, 0, 0], ["Ti", "1b", 0, 0, 0.5], ["Ti", "1c", 0.5, 0.5, 0], ["Ti", "1d", 0.5, 0.5, 0.5], ["Fe", "4i", 0, 0.5, 0.2576]], "relaxed_in": "r²SCAN", "starting_structure": "a calculated one from the Alexandria database"}, "values": {"mean_charges_e": {"Hf": 1.29, "Ti": 1.32, "Fe": -1.31}, "mean_basin_volumes_Å3": {"Hf": 12.8, "Ti": 9.6, "Fe": 16.3}}, "ground_state": {"method": "r²SCAN", "program": "our DFT code", "energy_above_hull_meV_per_atom": 47, "magnetic_order": "none"}, "run_times": {"this_property": ["Our DFT code, r²SCAN single point with Bader charges (8 atoms, 810 k-points): 29 s on 4 vCPUs (AMD EPYC)."]}}